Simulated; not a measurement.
{"film": "amorphous In–Ga–Zn oxide (In:Ga:Zn = 3:1:1)", "defect": "one H in an oxygen vacancy", "method": "Plane-wave PAW DFT in VASP 6.6.1, with the potentials In_d, Ga_d_GW, Zn, O and H, at 450 eV, in a periodic amorphous cell of about 72 metal atoms, made self-consistent at the one k-point (¼, ¼, ¼). Each run begins with a rough one in PBEsol, which in a charged cell gives a BRMIX warning, as it starts from neutral atoms. Every run is a single point at a structure that r²SCAN relaxed in our DFT code, in a cell that a learned potential had quenched. A defect's structure is a minimum from a search about one site. It needn't be the lowest there, nor its charge the stable one. The cell has one defect for about 100 O, and a uniform background cancels any charge. Its O are matched to the perfect film's by the least movement, which also names any vacant site, and a distance from the defect is from the nearest of that site and its H. r²SCAN and LAK are meta-GGAs, and HSE06 is a screened hybrid. A quadrupole coupling, as NMR sees it, is C_Q = eQV_zz/h, where V_zz is the largest principal value in size of the electric field gradient at the nucleus, with the atoms at rest and no spin. η is that tensor's asymmetry, from 0 to 1, and near 1 the sign of C_Q means little. Q is 2.85783 for ²H, −25.58 for ¹⁷O, 772 for ¹¹⁵In, 107 for ⁷¹Ga and 122 for ⁶⁷Zn, in mb (Pyykkö, Mol. Phys. 116, 1328, 2018), the last good to 8%. The cores are frozen, so their polarisation is left out. The atoms described are any H, any hydroxyl's O, the nearest metal to any H on metal and, where electrons are trapped, the nearby metal or pair of metals whose spheres gain most s electrons in r²SCAN. Beside an H, those must also match the metals that hold the electrons in our DFT code. If that leaves no O or no metal, the most changed one is added, which is that within 4 Å whose 1s level the defect moves most, up or down. In, Ga and Zn count as bonded to O within 2.65, 2.35 and 2.5 Å, and to H within 2.45, 2.2 and 2.25, and H to O within 1.3.", "film's_making": "The film is modelled by 8 cubic, periodic and stoichiometric cells of 168 atoms, with no surface and no hydrogen of their own. A learned potential cooled each from a melt, at 10 K/ps from 1,900 to 700 K, at no pressure. r²SCAN relaxed the cells to zero pressure, though a cube keeps a shear stress of about 1 GPa, and aged them: it put a vacancy (neutral, and +2) or a proton at each O, or a hydride beside each metal atom, relaxed, undid that and relaxed again, and kept any form that was over 0.04 eV lower with no O–O or metal–metal bond. A wider search can still find lower ones. A sputtered or ALD film isn't made so, and its structure may differ.", "known_errors": "Against PySCF's r²SCAN with all electrons in 11 small molecules, the gradients at In, Ga and Zn were on average 10 to 12% too small with the usual potentials, and 2 to 4% with semicore ones, which free the next s and p shells. With either they were about 4% too small at O, and 3% too large at H. In four cells of amorphous InGaZnO₄, semicore potentials raised In's by 10%, Ga's by 9% and Zn's by 4%. No value here is corrected for that. In five defects' cells with the usual potentials, a cutoff of 600 eV or four k-points moved an element's in r²SCAN by under 1% on average. No larger cell was tried, and no second code has repeated a film.", "lab_check": "Against seven measured couplings of Zn, Ga and O in crystalline oxides and hydroxides, r²SCAN's median miss was 20%, which misses our bar of 15%, LAK's 20% and HSE06's 18%. r²SCAN's were 20 to 26% too small at three Ga, 43% at the one Zn, and up to 17% too large at three O. With semicore potentials, which we tried afterwards, its median miss was 18%. We found none at In or H, or in a film.", "series": "Quadrupole couplings: single H atoms in oxygen vacancies in amorphous In–Ga–Zn oxide (In:Ga:Zn = 3:1:1)", "cell": {"name": "cell 7, site 151, from a later search", "atoms_with_no_defect": "In42 Ga14 Zn14 O98", "side_Å": 12.91, "film's_density_g/cm³": 6.27}, "charge": "−1", "hydrogen_is": "H on metal", "metals_about_the_vacant_site_in_the_perfect_film": "In4", "atoms_within_4_Å_of_the_defect_or_described_below,_by_their_numbers_in_this_cell,_xyz_in_Å": "the vacant site: 1.96 -1.38 1.19; H 167: 0.00 0.00 0.00; In 7: -0.69 -1.49 0.60; In 5: 2.79 -1.30 -0.51; In 11: 1.91 -3.56 1.75; O 120: -0.37 2.03 -1.13; Zn 69: 1.63 1.42 -1.08; In 3: -1.80 0.54 -1.56; O 80: 1.47 -0.37 -1.96; In 26: 0.98 0.60 2.47; O 153: -0.75 -0.49 2.49; O 106: 2.98 0.23 3.07; O 146: -1.60 -1.61 -1.49; O 150: -0.02 -3.27 1.24; In 20: 4.39 -1.31 2.55; O 156: 3.41 -2.99 2.97; O 139: 2.13 1.64 0.87; Zn 58: -1.39 2.42 0.59; O 147: -2.79 1.05 0.38; O 73: -0.22 2.35 2.03; O 144: 5.13 -2.15 0.66; O 98: -2.75 -1.92 1.00; In 35: 0.10 -1.24 -3.29; O 142: 4.05 0.36 -1.14; O 145: 3.29 -3.06 -1.70; In 13: -2.79 0.05 2.38; O 110: -0.99 0.50 -3.57; O 143: 3.13 -5.05 0.83; In 31: 4.03 1.88 1.94", "about_this_form": ["A wider search in r²SCAN has since found a lower form at this site and charge.", "In r²SCAN this form's highest filled level lies over the conduction edge or within 0.3 eV of it, so in a larger cell the band may take its electrons.", "Its H is bonded as at charge +1, and metals nearby trap the two further electrons. Except in Ga-rich films with no In, such forms nearly always lie over their site's form at +1 in HSE06, even with the Fermi level at the conduction edge."], "nuclei": [{"nucleus": "²H of atom 167", "is": "an H on metal", "neighbours_(and_how_many_O_each_metal_has)": "In at 1.75 Å (4 O), In at 2.44 Å (5 O); nearest O at 2.36 and 2.48 Å", "C_Q_MHz": {"r²SCAN": 0.053, "LAK": 0.055, "HSE06": 0.053}, "η": {"r²SCAN": 0.25, "LAK": 0.24, "HSE06": 0.26}}, {"nucleus": "¹⁷O of atom 80", "is": "the most changed O within 4 Å", "neighbours_(and_how_many_O_each_metal_has)": "Zn at 2.00 Å (4 O), In at 2.10 Å (6 O), In at 2.17 Å (3 O)", "from_the_defect_Å": 2.48, "in_the_perfect_film": "Zn at 2.16 Å (4 O), In at 2.20 Å (6 O), In at 2.26 Å (5 O), In at 2.27 Å (6 O)", "moved_from_there_Å": 0.74, "in_the_perfect_film_in_r²SCAN": {"C_Q_MHz": 2.15, "η": 0.64}, "C_Q_MHz": {"r²SCAN": 5.15, "LAK": 4.86, "HSE06": 5.33}, "η": {"r²SCAN": 0.8, "LAK": 0.78, "HSE06": 0.85}}, {"nucleus": "¹¹⁵In of atom 7", "is": "the nearest metal to an H on metal", "neighbours": "O at 2.01, 2.14, 2.15 and 2.28 Å; H at 1.75 Å; nearest metal Ga at 2.97 Å", "from_the_defect_Å": 1.75, "in_the_perfect_film": "O at 2.03, 2.05, 2.17, 2.27, 2.37 and 2.64 Å; nearest metal Ga at 3.18 Å", "moved_from_there_Å": 0.6, "in_the_perfect_film_in_r²SCAN": {"C_Q_MHz": 207, "η": 0.3}, "C_Q_MHz": {"r²SCAN": -359, "LAK": -359, "HSE06": -375}, "η": {"r²SCAN": 0.18, "LAK": 0.16, "HSE06": 0.16}}, {"nucleus": "¹¹⁵In of atom 5", "is": "a metal with a share of the trapped electrons", "neighbours": "O at 2.17, 2.18 and 2.19 Å; nearest metal Zn at 3.01 Å", "from_the_defect_Å": 1.89, "in_the_perfect_film": "O at 2.06, 2.09, 2.12, 2.23 and 2.26 Å; nearest metal Zn at 3.12 Å", "moved_from_there_Å": 0.35, "s_electrons_gained_in_r²SCAN": 0.18, "in_the_perfect_film_in_r²SCAN": {"C_Q_MHz": -119, "η": 0.98}, "C_Q_MHz": {"r²SCAN": -239, "LAK": -255, "HSE06": -258}, "η": {"r²SCAN": 0.18, "LAK": 0.17, "HSE06": 0.18}}], "other_atoms_within_4_Å": {"columns": "the atom (and its neighbours), its distance from the defect in Å, C_Q in MHz in the perfect film in r²SCAN, the same here in r²SCAN, LAK and HSE06, and η here in r²SCAN", "rows": ["In 11 (4 O, was 5 O) 2.25 -344 -356 -351 -377 0.44", "O 120 (In2Zn2) 2.36 2.21 -1.96 -1.89 2.12 1.00", "Zn 69 (4 O) 2.42 14.3 -17.5 -17.8 -18.4 0.17", "In 3 (5 O and 1 H, was 5 O) 2.44 292 -181 -181 -191 0.63", "In 26 (5 O, was 6 O) 2.56 -297 -273 -270 -289 0.64", "O 153 (In3) 2.65 5.78 -5.66 -5.36 -5.90 0.76", "O 106 (In4) 2.68 2.80 3.17 2.94 3.31 0.51", "O 146 (In3Ga) 2.71 -1.99 -2.95 -2.76 -3.11 0.62", "O 150 (In2Ga) 2.73 5.36 5.59 5.05 5.87 0.15", "In 20 (5 O) 2.79 -236 -223 -223 -233 0.67", "O 156 (In3) 2.80 5.25 5.64 5.06 5.90 0.15", "O 139 (In3Zn) 2.82 -1.68 -1.30 -1.25 -1.35 0.48", "Zn 58 (4 O) 2.85 -26.8 -24.0 -24.3 -25.2 0.60", "O 147 (In3Zn) 3.01 2.65 2.57 2.46 2.73 0.92", "O 73 (In3Zn) 3.12 2.69 -2.68 -2.62 -2.67 0.83", "O 144 (In3, was In4) 3.31 2.55 4.04 3.75 4.34 0.75", "O 98 (In2GaZn) 3.50 3.75 3.02 2.87 3.17 0.49", "In 35 (6 O) 3.52 -345 367 365 387 0.67", "O 142 (InGaZn) 3.59 4.17 5.38 5.11 5.52 0.33", "O 145 (In4) 3.60 -1.83 -1.52 -1.39 -1.64 0.04", "In 13 (6 O) 3.67 -199 -213 -212 -224 0.46", "O 110 (In4) 3.74 -2.44 -2.23 -2.09 -2.34 0.67", "O 143 (In3Zn) 3.87 3.45 3.85 3.71 3.95 0.41", "In 31 (6 O) 3.94 -139 -188 -187 -198 0.51"]}, "run_times": ["r²SCAN ground state, with core levels and field gradients, in VASP, 2 runs (168 atoms): 625 to 626 s each on 16 vCPUs (Intel Xeon).", "LAK ground state, with core levels and field gradients, in VASP (168 atoms): 799 s on 16 vCPUs (AMD EPYC).", "HSE06 ground state, with core levels and field gradients, in VASP (168 atoms): 3,031 s on 16 vCPUs (Intel Xeon)."]}